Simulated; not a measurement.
{"formula": "Na3LaNd2Te6", "space_group": "C2/m", "property": "effective masses", "method": {"name": "r²SCAN+rVV10 without spin–orbit coupling or phonons, as the bare bands' conductivity masses, averaged over each edge's carriers at 300 K", "program": "Our DFT code and BoltzTraP2 26.3.1", "known_error": "We have no test with 4f electrons in the core, and in our tests against HSE06 with spin–orbit coupling, r²SCAN's mean masses were 8% off for the electrons of 12 semiconductors and 13% off for the holes of nine, which were mostly too light."}, "notes": ["A carrier's mass is the harmonic mean over directions.", "The distance to the next band is the least at one k-point, among the states within 0.1 eV of the edge.", "Spin–orbit coupling on its heavy atoms can change the masses markedly.", "Real 4f levels, which are left out, can lie within the gap, and then take the place of a band edge.", "Coordinates of k are in the reciprocal axes of the conventional cell.", "The remaining notes are on the crystal's structure and ground state.", "Nd is calculated as trivalent, with its 4f electrons held in the core, so their moment and levels are left out. Its PAW file is pslibrary's, regenerated with an added f projector that was set by agreement with VASP.", "The gap in r²SCAN+rVV10 is typically 20 to 30% too narrow, by our tests.", "With spin–orbit coupling a gap in r²SCAN+rVV10 is usually too narrow, so it needn't be nearer the real one than the gap without.", "The ground state's values with spin–orbit coupling are our DFT code's without it, plus the changes that VASP finds in r²SCAN, since our DFT code can't add it with our PAW files that hold 4f electrons in the core."], "caution": "The crystal's structure or ground state is in some doubt; see the notes after the results.", "values": {"electron_mass_mₑ": 0.47, "electron_masses_by_direction_mₑ": {"at 2° from the normal to the ab plane": 0.55, "across that direction": 0.43}, "electron_density_of_states_mass_mₑ": 1.2, "effective_density_of_conduction_states_at_300_K_per_cm3": 3.2e+19, "conduction_bottom_at": "zone-boundary point k = (0, 1, 0)", "distance_to_the_next_conduction_band_eV": 0.26, "hole_mass_mₑ": 0.87, "hole_masses_by_direction_mₑ": {"normal to the ab plane": 0.67, "along a": 1.0, "along b": 1.0}, "hole_density_of_states_mass_mₑ": 2.2, "effective_density_of_valence_states_at_300_K_per_cm3": 8e+19, "valence_top_at": "Γ", "distance_to_the_next_valence_band_eV": 0.0}, "structure": {"cell": {"a": 7.878, "b": 13.65, "c": 7.872, "beta": 109.48}, "sites": [["Na", "2a", 0, 0, 0], ["Na", "4g", 0, 0.3344, 0], ["La", "2d", 0, 0.5, 0.5], ["Nd", "4h", 0, 0.1668, 0.5], ["Te", "4i", 0.244, 0, 0.7443], ["Te", "8j", 0.25, 0.3313, 0.7441]], "relaxed_in": "r²SCAN+rVV10", "starting_structure": "a calculated one from the Alexandria database"}, "ground_state": {"method": "r²SCAN+rVV10", "program": "our DFT code", "energy_above_hull_meV_per_atom": 0, "magnetic_order_without_4f_moments": "none"}, "notes_on_the_results": {"notes": ["Two bands meet at the valence top, to within 5 meV.", "The remaining notes are on the crystal's structure and ground state.", "The ground state's band edges weren't searched for again with spin–orbit coupling, so its gap with that may be too wide."]}, "run_times": {"this_property": ["Our DFT code, r²SCAN+rVV10 single point with band energies, 6 runs (12 atoms, 3×3×3 k-mesh): from 13 s (bands at 46 k-points) to 36 s (bands at 320 k-points) on 16 vCPUs (Intel Xeon), summing to 2.2 min.", "BoltzTraP2, band interpolation and Boltzmann transport (12 atoms, 6 bands, 809 irreducible k-points): 36 s on 4 vCPUs (AMD EPYC).", "Together these used 38 vCPU-minutes."]}}